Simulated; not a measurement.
{"formula": "Y3BiO7", "space_group": "P-1", "property": "quasiparticle band gap", "method": {"name": "G₀W₀ from r²SCAN, without phonons or spin–orbit coupling, but for the values that name the coupling", "program": "dft", "known_error": "In our tests on nine simple compounds of Tl, Pb or Bi, G₀W₀ from r²SCAN was 0.3 eV too wide on average with spin–orbit coupling."}, "notes": ["For the gap with spin–orbit coupling, each band edge is moved as the coupling moves it in r²SCAN.", "Excitons absorb light below this gap: by some tens of meV in a covalent semiconductor, by up to several tenths of an eV in an oxide, and by 1 to 4 eV where molecular ions or separate groups, such as NO₂⁻ or VO₄³⁻, hold them.", "The DFT code gives the quasiparticle levels, and our own scripts extrapolate them in plane waves and k-points and interpolate them onto a denser mesh of k-points.", "Coordinates of k are in the reciprocal axes of the conventional cell."], "caution": "Some of these results are doubtful; see the notes after them.", "values": {"band_gap_eV": 3.57, "gap_type": "indirect", "valence_top_at": "near k = (−0.48, 0.11, 0.36)", "conduction_bottom_at": "Γ", "least_direct_gap_eV": 3.69, "least_direct_gap_at": "Γ", "numerical_error_eV": 0.06, "quasiparticle_weight_at_valence_top": 0.76, "quasiparticle_weight_at_conduction_bottom": 0.79, "gap_between_the_same_states_in_r²SCAN_eV": 2.09, "gap_between_the_same_states_with_bare_exchange_eV": 10.5, "band_gap_with_spin_orbit_eV": 3.6, "least_direct_gap_with_spin_orbit_eV": 3.72}, "structure": {"cell": {"a": 6.497, "b": 6.488, "c": 7.643, "alpha": 73.1, "beta": 89.69, "gamma": 81.3}, "sites": [["Y", "2i", 0.2651, 0.4768, 0.3869], ["Y", "2i", 0.271, 0.4629, 0.8827], ["Y", "2i", 0.462, 0.9944, 0.2516], ["Bi", "1a", 0, 0, 0], ["Bi", "1b", 0, 0, 0.5], ["O", "2i", 0.0672, 0.6517, 0.6206], ["O", "2i", 0.0741, 0.6708, 0.0366], ["O", "2i", 0.1209, 0.9013, 0.2754], ["O", "2i", 0.2964, 0.0712, 0.5145], ["O", "2i", 0.2996, 0.0759, 0.9517], ["O", "2i", 0.4436, 0.3515, 0.1671], ["O", "2i", 0.4545, 0.3624, 0.6555]], "relaxed_in": "r²SCAN", "starting_structure": "a guess, made by putting other elements into another crystal's structure, and relaxing or resizing it with learned potentials"}, "ground_state": {"method": "r²SCAN", "program": "dft", "energy_above_hull_meV_per_atom": 0, "band_gap_eV": 2.09, "band_gap_with_spin_orbit_eV": 2.13, "magnetic_order": "none"}, "notes_on_the_results": {"notes": ["Those differ slightly, which adds to the error of any difference between the runs, and can by itself fail a check.", "On 18 k-points, with the screening and the empty bands cut off at 100 eV, G₀W₀'s gap is an unconverged 3.49 eV. Extrapolating the mesh, from 8 and 18 points, changes that by −0.01 eV. Extrapolating the basis, by runs with harder PAW files and cutoffs of up to 260 eV on a coarser mesh, and by a remainder that is fitted to higher cutoffs in small cells, changes it by +0.09 eV. An edge lies between the mesh's points, where the correction is interpolated. The numerical error is about ±0.06 eV, mostly from the basis.", "The remaining notes are on the crystal's structure and ground state.", "Learned potentials relaxed some other structures of this formula and put them higher, and DFT didn't calculate them, so one may still be lower."]}, "run_times": {"this_property": ["G₀W₀@r²SCAN quasiparticle energies with their ground state, 2 runs (22 atoms, 781 bands, 100 eV screening cutoff): 17 s (2 k-points) and 42 s (8 k-points) on 4 vCPUs (AMD EPYC).", "G₀W₀@r²SCAN quasiparticle energies with their ground state (22 atoms, 18 k-points, 781 bands, 100 eV screening cutoff): 52 s on 16 vCPUs (AMD EPYC).", "G₀W₀@r²SCAN quasiparticle energies with their ground state (22 atoms, 2 k-points, 842 bands, 105 eV screening cutoff): 3.7 min on 4 vCPUs (AMD EPYC).", "G₀W₀@r²SCAN quasiparticle energies with their ground state, 2 runs (22 atoms, 2 k-points): 3.2 min (1,563 bands, 165 eV screening cutoff) and 14 min (2,996 bands, 260 eV screening cutoff) on 16 vCPUs (AMD EPYC).", "r²SCAN single point with band energies (22 atoms, 36 k-points, bands at 10 k-points): 6 s on 16 vCPUs (AMD EPYC).", "r²SCAN single point with band energies (22 atoms, 36 k-points, bands at 2 k-points): 14 s on 4 vCPUs (AMD EPYC).", "r²SCAN+SOC single point with band energies (22 atoms, 36 k-points, with a search for the band edges over many further k-points): 26 s on 16 vCPUs (AMD EPYC).", "Together these used 5.4 vCPU-hours."]}}